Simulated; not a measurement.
{"formula": "NH4CsF2", "space_group": "Pnma", "property": "lattice thermal conductivity", "of": {"temperature_K": 600}, "method": {"name": "the phonons' Boltzmann equation with three-phonon, four-phonon and isotope scattering, and wave-like tunnelling between branches, on forces from r²SCAN", "program": "The DFT code, phono3py 4.13 and FourPhonon 1.3, with our own scripts for the force constants", "known_error": "In our tests near 300 K, some in PBEsol, crystals that were too anharmonic for this method or had imaginary modes came out at 0.3 to 4 times the measured value."}, "notes": ["The crystal is taken as perfectly ordered, and any mixing of its elements on one kind of site, as in a solid solution, would usually lower the conductivity, and greatly if their masses differ widely.", "An element's sites are numbered in the order in which the structure lists them.", "Wavevectors q are in the reciprocal axes of the conventional cell.", "The remaining notes are on the crystal's structure and ground state.", "The gap in r²SCAN is typically 20 to 30% too narrow, by our tests."], "caution": "Some of these results are doubtful; see the notes after them.", "structure": {"cell": {"a": 7.189, "b": 4.139, "c": 13.622}, "sites": [["Cs", "4c", 0.1084, 0.25, 0.1444], ["N", "4c", 0.3574, 0.25, 0.8934], ["H", "4c", 0.2658, 0.25, 0.8331], ["H", "4c", 0.4895, 0.25, 0.8639], ["H", "8d", 0.1698, 0.545, 0.4361], ["F", "4c", 0.1365, 0.25, 0.7398], ["F", "4c", 0.2593, 0.25, 0.4984]], "relaxed_in": "r²SCAN", "starting_structure": "a calculated one from the Materials Project"}, "values": {"conductivity_W_per_m_K": null}, "ground_state": {"method": "r²SCAN", "program": "dft", "energy_above_hull_meV_per_atom": 0, "magnetic_order": "none"}, "notes_on_the_results": {"notes": ["The conductivity isn't settled, since in displacements as large as thermal motion's at 600 K the cubic forces are 31.1% of the harmonic ones, and we trust force constants of the lattice at rest only up to 30%. The fitted force constants give no imaginary phonon.", "Its phonons' widths are on average 41.2% of their frequencies, counting none as over 100%, where we trust this perturbation theory only up to 8%. Without four-phonon scattering, whose calculated rates are unsure once they are so high, the mean width would be 15.4%. The solution itself came to 1.48 W/(m K), as a mean over directions. That and the figures below may be far off, and count as no values. In our tests, crystals that were too anharmonic mostly came out at 0.4 to 0.9 times their measured conductivities, but CuI at 4 times. The force constants were fitted to the forces in 46 randomly displaced supercells, with Born charges found by perturbation theory with r²SCAN.", "By direction, the solution came to 1.63 W/(m K) along a, 1.30 along b and 1.49 along c.", "The heat capacity is 2.20 MJ/(m³ K). In displacements as large as classical thermal motion's, the cubic forces are 31% of the harmonic ones. The strongest bonds set that figure, which says little of a loosely held atom. Over all the modes, most of which carry little heat, the phonons' widths are on average 41.2% of their frequencies, and would be 15.4% without four-phonon scattering. Four-phonon collisions make 35% of the scattering of those that carry the heat.", "Half of the heat is carried by phonons below 39 cm⁻¹, and nine tenths below 343, in a spectrum that reaches 3269 and whose widest gap runs from 1783 to 2820. Half is carried by free paths of over 0.65 nm, in modes that hold 2.4% of the heat capacity. Half is carried by phonons that are faster than 1.4 km/s, and half by those that live longer than 0.61 ps. These medians follow whichever modes still carry the heat, so more scattering can raise them.", "By frequency, in steps of 100 cm⁻¹ from zero, the shares of the heat are 71, 10, 3, 10, 0 and 0%, with 5% above 600. By branch, counted from the lowest at each wavevector, the first 6 carry 18, 20, 9, 6, 3 and 1%, and the other 90 together 42%.", "These are the 8 modes with the largest shares of the heat on this mesh of 165 wavevectors, each with its number of equivalent wavevectors, its frequency, speed and lifetime, and their joint share: branch 1 at q = (1/5, 0, 1/3), ×4, 19 cm⁻¹, 1.4 km/s, 4.3 ps, 3.7%; branch 1 at q = (1/5, 1/11, 1/3), ×8, 21 cm⁻¹, 1.4 km/s, 2.5 ps, 3.4%; branch 2 at q = (1/5, 1/11, 0), ×4, 21 cm⁻¹, 1.6 km/s, 3.3 ps, 3.4%; branch 2 at q = (1/5, 1/11, 1/3), ×8, 24 cm⁻¹, 1.6 km/s, 1.5 ps, 2.5%; branch 2 at q = (0, 0, 1/3), ×2, 15 cm⁻¹, 1.8 km/s, 3.2 ps, 2.4%; branch 2 at q = (1/5, 0, 0), ×2, 15 cm⁻¹, 1.5 km/s, 3.6 ps, 2.2%; branch 2 at q = (0, 1/11, 0), ×2, 14 cm⁻¹, 1.9 km/s, 3.2 ps, 2.0%; branch 1 at q = (0, 1/11, 0), ×2, 11 cm⁻¹, 1.5 km/s, 3.4 ps, 1.4%. The modes nearest Γ also stand for the longer waves that the mesh misses, so their shares, and those of the lowest frequencies, depend on the mesh. The four-phonon rates are sampled at random, so the lifetime and share of a mode that is scattered mostly that way can be far off.", "It would be 6% higher without four-phonon scattering, the same with one isotope of each element, and the same by relaxation times, which treat every collision as resisting the flow. Tunnelling between modes gives 93% of it, or 1.4 W/(m K), which is left out of the shares of the heat above. In grains of 100 nm, whose walls scatter every phonon, it is 1.47 W/(m K), or 99% as much. That includes 1.4 W/(m K) of tunnelling, which was calculated again with the walls' scattering added to the modes' widths. Of the heat in those grains, tunnelling aside, half is carried below 39 cm⁻¹ and nine tenths below 344, and the lowest three branches carry 46%. With tunnelling, the conductivity within such a grain is 1.63 W/(m K) along a, 1.30 along b and 1.49 along c. Tunnelling isn't calculated again for the mean values without four-phonon scattering and with one isotope of each element, but is held at 1.4 W/(m K).", "By the fitted force constants, the lowest optical mode at Γ is 32 cm⁻¹, moving the atoms mostly along a, with 81% of its kinetic energy on Cs and 12% on F (11% on F1); and the lowest mode of the waves that double the cell, at q = (0, 0, 1/2), is 17 cm⁻¹, moving the atoms mostly along a, with 73% of its kinetic energy on Cs and 18% on F (10% on F1). Under 40 cm⁻¹ the fit can be off by tens of cm⁻¹, and can hide a weak instability. A mode can be low because its atoms are heavy, so these shares needn't show which atom is held most loosely.", "At 600 K its phonons are strongly damped. Heat then also shifts their frequencies, which is left out, and can change the value by a third or more. The widths and the four-phonon share may be too high, and the conductivity too low, since the crystal has stiff bonds, with phonons up to 3269 cm⁻¹, and where such bonds swing, as in a molecular ion, this method can overstate four-phonon scattering. Hydrogen's zero-point motion is large, and its effect on the force constants is left out. In our test, r²SCAN gave LiH 1.5 times its measured conductivity, and NaH 3 times a pressed pellet's.", "A separate calculation of its harmonic spectrum, by frozen waves, found no imaginary mode at its own wavevectors."]}, "run_times": {"this_property": ["Drawing of randomly displaced supercells: 3 s on 4 vCPUs (AMD EPYC).", "r²SCAN single point, 50 runs: from 5 s (96 atoms, 3 k-points) to 22 s (160 atoms, 6 k-points) on 16 vCPUs (AMD EPYC), summing to 8.2 min.", "r²SCAN DFPT permittivity and Born charges with their ground state (32 atoms, 24 k-points, further k-points of its own for the field's response): 14 s on 16 vCPUs (AMD EPYC).", "phono3py and FourPhonon, phonon Boltzmann transport with three-phonon scattering and randomly sampled four-phonon processes, after a fit of force constants to given forces (32 atoms, 165 three-phonon q-points): 6.0 min on 16 vCPUs (AMD EPYC).", "Together these used 3.9 vCPU-hours."]}}